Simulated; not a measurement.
{"formula": "Ba2CuF6", "space_group": "I4/mmm", "property": "Bader charges", "method": {"name": "r²SCAN, with Bader's analysis of the density", "program": "our DFT code", "known_error": "In our tests on over 100 crystals, our DFT code's and VASP's mean charges of an element differed by 0.01 e in the median, and by about 0.3 e at most, in perchlorates, where our DFT code's match a calculation with all the electrons."}, "notes": ["Sites are numbered by element in the order of the structure's list, and are given only where an element's atoms differ by 0.05 e or more.", "A Bader charge is not an oxidation state: in a salt it's usually smaller, and in an alloy it also counts how the atoms share the space.", "Our own script averages the atoms' charges, and gives any maximum of the density on a bond between two like atoms of a non-metal or metalloid to those atoms.", "The remaining notes are on the crystal's structure and ground state.", "A measured crystal that otherwise matches it is reported with a distortion to a lower symmetry, which the calculated one lacks.", "A real form can lie above another if it is made at high pressure or temperature. DFT can also misrank two forms, as r²SCAN puts rutile above anatase, and hcp Co above bcc.", "r²SCAN can choose the wrong magnetic order, or give one to a crystal that really has none."], "caution": "The crystal's structure or ground state is in some doubt; see the notes after the results.", "values": {"mean_charges_e": {"Ba": 1.73, "Cu": 1.38, "F": -0.81}, "charges_of_unlike_sites_e": {"F1": -0.81, "F2": -0.83, "F3": -0.77}, "mean_basin_volumes_Å3": {"Ba": 23.0, "Cu": 8.4, "F": 13.3}}, "structure": {"cell": {"a": 4.181, "c": 15.354}, "sites": [["Ba", "4e", 0, 0, 0.352], ["Cu", "2a", 0, 0, 0], ["F", "4c", 0, 0.5, 0], ["F", "4d", 0, 0.5, 0.25], ["F", "4e", 0, 0, 0.1206]], "relaxed_in": "r²SCAN", "starting_structure": "a calculated one from the Materials Project"}, "ground_state": {"method": "r²SCAN", "program": "our DFT code", "energy_above_hull_meV_per_atom": 12, "magnetic_order": "antiferromagnetic"}, "notes_on_the_results": {"notes": ["The remaining notes are on the crystal's structure and ground state.", "The crystal lies 12 meV per atom above another structure of this formula, a measured one (COD 7221242) in space group Cmce.", "Without a U, the gap in r²SCAN of a compound with moments on an open d shell can be several times too narrow."]}, "run_times": {"this_property": ["Our DFT code, r²SCAN single point with Bader charges (18 atoms, 400 k-points, spin-polarised): 67 s on 16 vCPUs (AMD EPYC)."]}}